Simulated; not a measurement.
{"formula": "KLi2AcAs2", "space_group": "P-3m1", "property": "relaxed structure and formation energy", "method": {"name": "r²SCAN+rVV10", "program": "dft", "known_error": "On compounds with a large volume per atom in our tests, it missed measured formation enthalpies by 0.06 eV per atom and volumes by 1.7% on average."}, "notes": ["A learned potential took the relaxation's first steps, and DFT finished it. No distortion of lower symmetry was looked for, except any that an order of spins or orbitals brings, so the crystal may be unstable against one.", "The values with spin–orbit coupling rest on a further run, with no atom moved. All the others leave it out.", "The hull is built from a list of measured and predicted phases of these elements, in the same method. Most of those were relaxed by a learned potential and then loosely by DFT, which in a few left the potential's cell as it was.", "The formation energy is relative to bcc K, bcc Li, fcc Ac and grey As.", "Our list of phases has no other structure of this formula, so none was compared.", "Actinium has no stable isotope, so this crystal is radioactive.", "The gap in r²SCAN+rVV10 is typically 20 to 30% too narrow, by our tests."], "structure": {"cell": {"a": 4.513, "c": 8.67}, "sites": [["K", "1a", 0, 0, 0], ["Li", "2d", "1/3", "2/3", 0.2358], ["Ac", "1b", 0, 0, 0.5], ["As", "2d", "1/3", "2/3", 0.7208]], "relaxed_in": "r²SCAN+rVV10", "before_relaxation": {"source": "a calculated one from the Alexandria database", "space_group": "P-3m1", "cell": {"a": 4.544, "c": 8.837}, "sites": [["K", "1a", 0, 0, 0], ["Li", "2d", "1/3", "2/3", 0.2445], ["Ac", "1b", 0, 0, 0.5], ["As", "2d", "1/3", "2/3", 0.7158]]}}, "values": {"formation_energy_eV_per_atom": -1.073, "energy_above_hull_meV_per_atom": 0, "cohesive_energy_eV_per_atom": 3.43, "band_gap_eV": 1.34, "gap_is_direct": false, "least_direct_gap_eV": 1.71, "density_g_per_cm3": 4.67, "volume_Å3_per_atom": 25.49, "magnetic_order": "none", "formation_energy_with_spin_orbit_eV_per_atom": -1.073, "band_gap_with_spin_orbit_eV": 1.25, "least_direct_gap_with_spin_orbit_eV": 1.61, "dimensions_of_bonding": 3, "is_polar": false, "nearest_neighbours_Å": {"Li–As": 2.63, "Ac–As": 3.23, "K–Li": 3.31}, "neighbours": {"K": "6 Li at 3.31 Å and 6 As at 3.56 Å [KAs₆ octahedron, angles 79 to 101°]", "Li": "3 As at 2.63 Å, 3 K at 3.31 Å and 3 Ac at 3.47 Å", "Ac": "6 As at 3.23 Å and 6 Li at 3.47 Å [AcAs₆ octahedron]", "As": "3 Li at 2.63 Å, 3 Ac at 3.23 Å and 3 K at 3.56 Å"}, "lowest_mixture_of_other_formulas": [{"formula": "Li3AcAs2", "space_group": "P-3m1", "share_of_atoms": 0.667, "formation_energy_eV_per_atom": -1.152, "structure_is_by_analogy": true}, {"formula": "K3As", "space_group": "P6_3cm", "share_of_atoms": 0.222, "formation_energy_eV_per_atom": -0.469, "structure_is_by_analogy": true}, {"formula": "AcAs", "space_group": "Fm-3m", "share_of_atoms": 0.111, "formation_energy_eV_per_atom": -1.778, "structure_is_by_analogy": true}], "energy_above_that_mixture_meV_per_atom": -3}, "notes_on_the_results": {"notes": ["Through its 3 As, Li shares edges with 3 Ac, and corners with 6 Li (Li–As–Li 118°) and 3 Ac. Through its 6 As, Ac shares edges with 6 Li and 6 Ac, and corners with 6 Li. That count leaves out K.", "No moments survive from a start with parallel spins.", "The band gap is indirect, from Γ to L. The least direct gap lies at Γ."]}, "run_times": {"relaxation_and_ground_state": ["The learned potential PET-MAD, first guess at the structure, which DFT may not use (6 atoms): 16 s on 4 vCPUs (AMD EPYC).", "r²SCAN+rVV10 single point, 3 runs (6 atoms): from 15 s (75 k-points) to 45 s (75 k-points, spin-polarised) on 4 vCPUs (Intel Xeon), summing to 81 s.", "r²SCAN+rVV10 relaxation (6 atoms, 75 k-points, 6 steps): 55 s on 4 vCPUs (Intel Xeon).", "r²SCAN+rVV10 single point with band energies, 2 runs (6 atoms, 75 k-points): 18 s (bands at 27 k-points) and 22 s (bands at 77 k-points) on 4 vCPUs (Intel Xeon).", "r²SCAN+rVV10+SOC single point with band energies (6 atoms, 75 k-points, bands at 10 k-points): 63 s on 4 vCPUs (Intel Xeon).", "Together these used 17 vCPU-minutes."]}}